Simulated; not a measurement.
{"formula": "Ba4Pu3MoO12", "space_group": "Im-3m", "property": "band gap", "method": {"name": "HSE06, without phonons or spin–orbit coupling", "program": "dft", "known_error": "We have no test on such magnets, and in our tests on four magnetic dioxides of actinides HSE06 missed the measured gap by 0.3 eV on average."}, "notes": ["Whether the gap is direct is left open, since the calculated cell is nearly 4 copies of a smaller one, whose bands it folds together.", "Spin–orbit coupling, which is left out, splits a partly filled f shell, and may change this gap markedly.", "The remaining notes are on the crystal's structure and ground state.", "A partly filled 5f shell has several states in r²SCAN, and a calculation can end in one that is up to 0.1 eV per atom above the lowest, with another gap and another ranking of the magnetic orders.", "r²SCAN puts the filled 5f levels of plutonium too high and the empty ones too low, so the real gap may be much wider than r²SCAN's, as it was by 1.5 to 2 eV in our tests of three dioxides.", "r²SCAN can choose the wrong magnetic order, or give one to a crystal that really has none."], "caution": "Some of these results are doubtful; see the notes after them.", "values": {"band_gap_eV": 1.46, "gap_type": null, "least_direct_gap_eV": null, "band_gap_with_spin_orbit_eV": null}, "structure": {"cell": {"a": 8.638}, "sites": [["Ba", "8c", 0.25, 0.25, 0.25], ["Pu", "6b", 0, 0.5, 0.5], ["Mo", "2a", 0, 0, 0], ["O", "12d", 0.25, 0, 0.5], ["O", "12e", 0.2379, 0, 0]], "relaxed_in": "r²SCAN", "starting_structure": "a calculated one from the Alexandria database"}, "ground_state": {"method": "r²SCAN", "program": "dft", "energy_above_hull_meV_per_atom": 66, "band_gap_eV": 0.37, "band_gap_with_spin_orbit_eV": 0.27, "magnetic_order": "ferrimagnetic"}, "notes_on_the_results": {"notes": ["HSE06 can hold up moments and open a false gap in a compound of a 4d or 5d metal that is really a metal, as many ruthenates and molybdates are.", "HSE06 with spin–orbit coupling isn't set up here for magnets. The change that the coupling makes in r²SCAN would leave a gap of 1.37 eV, but what it does to this partly filled shell there needn't hold in HSE06.", "The remaining notes are on the crystal's structure and ground state.", "The ground state's moments on plutonium are the spins alone, without the orbital moments that spin–orbit coupling brings. The real moments on plutonium, and their order, may be quite different, or they may vanish.", "In its magnetic order, a distortion strains the crystal by up to 0.6% and shifts atoms by up to 0.04 Å, which is averaged out in the structure that is given."]}, "run_times": {"this_property": ["HSE06 single point with band energies, 2 runs (20 atoms, 3×3×3 k-mesh, bands at 7 k-points, spin-polarised): 5.5 to 7.0 min each on 16 vCPUs (Intel Xeon).", "PBEsol+U single point, 2 runs (20 atoms, 2×2×2 k-mesh, spin-polarised): 16 to 24 s each on 4 vCPUs (Intel Xeon).", "PBEsol+U search for the lowest filling of the orbitals (20 atoms, 2×2×2 k-mesh, spin-polarised, light settings): 75 s on 4 vCPUs (Intel Xeon).", "Together these used 3.5 vCPU-hours."]}}